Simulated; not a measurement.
{"formula": "KRaUO4", "space_group": "I4mm", "property": "effective masses", "method": {"name": "r²SCAN+U without spin–orbit coupling or phonons, as the bare bands' conductivity masses, averaged over each edge's carriers at 300 K", "program": "The DFT code and BoltzTraP2 26.3.1"}, "notes": ["A carrier's mass is the harmonic mean over directions.", "The distance to the next band is the least at one k-point, among the states within 0.1 eV of the edge.", "The moments are held in their order, which a real crystal may have lost at 300 K. Another order, even of nearly the same energy, can halve or double a heavy mass.", "Values are capped at 50 mₑ. A heavier mass is only rough, and the interpolation's noise can make it far too light.", "These masses can depend strongly on the U, and with the same U two codes differed by a quarter in one of our tests. Real carriers in such a crystal may hop as small polarons, which are left out.", "In reality an actinide's 5f bands are much changed by spin–orbit coupling and by correlation, which are left out, so the figures for any edge that is made of them are only a rough guide.", "The remaining notes are on the crystal's structure and ground state.", "Nearly all the compounds of Ra from which the hull is built are copies of like elements' compounds, so a missing competing phase is likelier than usual.", "The ground state's moments on uranium are the spins alone, without the orbital moments that spin–orbit coupling brings. The real moments on uranium, and their order, may be quite different, or they may vanish.", "In our tests on UO₂, CeO₂ and CeF₃, the gap in r²SCAN+U was about 1 to 3 eV too narrow (against the measured gaps in Chen and Kaltsoyannis, J. Phys. Chem. C 126, 11426, 2022; Lukens et al., Chemical Science, 2023; and Itoh et al., Journal of Luminescence, 2009).", "With spin–orbit coupling a gap in r²SCAN+U is usually too narrow, so it needn't be nearer the real one than the gap without.", "r²SCAN+U can choose the wrong magnetic order, or give one to a crystal that really has none."], "caution": "Some of these results are doubtful; see the notes after them.", "values": {"electron_mass_mₑ": 2.8, "electron_masses_by_direction_mₑ": {"in the ab plane": 1.9, "along c": 50}, "electron_density_of_states_mass_mₑ": 5.5, "effective_density_of_conduction_states_at_300_K_per_cm3": 3.3e+20, "distance_to_the_next_conduction_band_of_its_spin_eV": 0.0, "hole_mass_mₑ": "over 50", "hole_masses_by_direction_mₑ": {"in the ab plane": "over 50", "along c": "over 50"}, "hole_density_of_states_mass_mₑ": 33, "effective_density_of_valence_states_at_300_K_per_cm3": 4.7e+21, "distance_to_the_next_valence_band_of_its_spin_eV": 1.1}, "structure": {"cell": {"a": 4.407, "c": 13.599}, "sites": [["K", "2a", 0, 0, 0], ["Ra", "2a", 0, 0, 0.2983], ["U", "2a", 0, 0, 0.6433], ["O", "2a", 0, 0, 0.4937], ["O", "2a", 0, 0, 0.7971], ["O", "4b", 0, 0.5, 0.1523]], "relaxed_in": "r²SCAN+U (U = 1 eV on uranium)", "starting_structure": "a guess, made by putting other elements into another crystal's structure, with its cell estimated from like compounds, by learned potentials and a fit to DFT's volumes"}, "ground_state": {"method": "r²SCAN+U", "program": "dft", "energy_above_hull_meV_per_atom": 0, "magnetic_order": "antiferromagnetic"}, "notes_on_the_results": {"notes": ["Holes: 200 mₑ in the ab plane and 42000 along c, with a harmonic mean of 300. Their density-of-states mass, with all bands and valleys, is 32.6 mₑ. At the edge's own wavevector, the next band of its spin lies 1.37 eV lower. Among the states within 0.1 eV of the edge, that vertical distance falls to about 1.10 eV.", "The magnetic cell is twice as large as the crystal's primitive cell. That folds the bands, so the next band can be the same one, brought from another wavevector."], "on_the_method": {"known_error": "We have no test on magnets or on bands as narrow as its holes', whose masses depend strongly on the functional and the U, and whose real carriers often hop as small polarons."}}, "run_times": {"this_property": ["r²SCAN+U single point with band energies, 5 runs (14 atoms, 144 k-points, spin-polarised): from 27 s (bands at 42 k-points) to 3.7 min (bands at 320 k-points) on 16 vCPUs, summing to 11 min.", "BoltzTraP2, band interpolation and Boltzmann transport (14 atoms, 8 bands, 383 irreducible k-points): 6 s on 4 vCPUs (AMD EPYC).", "Together these used 3.1 vCPU-hours."]}}